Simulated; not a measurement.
{"formula": "Zr3Ir2Zn", "space_group": "Pmma", "property": "relaxed structure and formation energy", "method": {"name": "r²SCAN", "program": "dft", "known_error": "On alloys and other crystals with few anions or none in our tests, it missed measured formation enthalpies by 0.05 eV per atom and volumes by 1.5% on average. Its competing phases and elements may have used any of our builds. Put on one zero, their energies agreed within 0.13 meV per atom in nine of ten, but about one magnetic run in fifty ended in another state."}, "notes": ["A learned potential took the relaxation's first steps, and DFT finished it. No distortion of lower symmetry was looked for, except any that an order of spins or orbitals brings, so the crystal may be unstable against one.", "The values with spin–orbit coupling rest on a further run, with no atom moved. All the others leave it out.", "The hull is built from a list of measured and predicted phases of these elements, in the same method. Most of those were relaxed by a learned potential and then loosely by DFT, which in a few left the potential's cell as it was.", "In our tests the cohesive energies of 22 transition metals missed by 0.4 eV per atom on average, and a compound carries its elements' errors in proportion.", "The states at the Fermi level are averaged over about 0.1 eV.", "A label such as Zr1 counts that element's sites, in the structure's order.", "The formation energy is relative to ω-Zr (lower in r²SCAN than its usual form), fcc Ir and hcp Zn.", "Our list of phases has no other structure of this formula, so none was compared."], "caution": "Some of these results are doubtful; see the notes after them.", "values": {"formation_energy_eV_per_atom": -0.725, "energy_above_hull_meV_per_atom": 66, "cohesive_energy_eV_per_atom": 6.19, "band_gap_eV": 0.0, "states_at_fermi_level_per_eV_per_atom": 0.39, "unenhanced_sommerfeld_coefficient_mJ_per_K2_per_mol_of_atoms": 0.92, "density_g_per_cm3": 11.09, "volume_Å3_per_atom": 18.06, "magnetic_order": "none", "formation_energy_with_spin_orbit_eV_per_atom": -0.722, "band_gap_with_spin_orbit_eV": 0.0, "states_at_fermi_level_with_spin_orbit_per_eV_per_atom": 0.39, "dimensions_of_bonding": 3, "is_polar": false, "nearest_neighbours_Å": {"Zr–Ir": 2.75, "Zr–Zn": 2.84}, "neighbours": {"Zr1": "4 Ir at 2.75 Å, 4 Zn (2 at 2.84 and 2 at 3.01 Å) and 4 Zr (2 at 3.09 and 2 at 3.33 Å)", "Zr2": "6 Ir (2 at 2.78, 2 at 2.86 and 2 at 3.09 Å), 2 Zn at 2.94 Å and 5 Zr at 3.01 to 3.52 Å", "Ir": "8 Zr at 2.75 to 3.09 Å, 1 Zn at 2.97 Å and 3 Ir (2 at 3.09 and 1 at 3.13 Å) [anticuboctahedron]", "Zn": "8 Zr (2 at 2.84, 4 at 2.94 and 2 at 3.01 Å), 2 Ir at 2.97 Å and 2 Zn at 3.09 Å [anticuboctahedron]"}, "lowest_mixture_of_other_formulas": [{"formula": "Zr5Ir3", "space_group": "P6_122", "share_of_atoms": 0.444, "formation_energy_eV_per_atom": -0.825, "structure_is_from": "the Materials Project"}, {"formula": "ZrIrZn", "space_group": "Cmcm", "share_of_atoms": 0.333, "formation_energy_eV_per_atom": -0.81, "structure_is_from": "Alexandria"}, {"formula": "Zr2IrZn", "space_group": "P2_1/m", "share_of_atoms": 0.222, "formation_energy_eV_per_atom": -0.693, "structure_is_from": "Alexandria"}], "energy_above_that_mixture_meV_per_atom": 66}, "structure": {"cell": {"a": 14.106, "b": 3.093, "c": 4.967}, "sites": [["Zr", "2e", 0.25, 0, 0.2333], ["Zr", "4i", 0.0747, 0, 0.7838], ["Ir", "4j", 0.0915, 0.5, 0.321], ["Zn", "2f", 0.25, 0.5, 0.7136]], "relaxed_in": "r²SCAN", "before_relaxation": {"source": "a calculated one, made by putting other elements into a structure from the Materials Project or the Crystallography Open Database and relaxing it with the learned potential PET-OMat", "space_group": "Pmma", "cell": {"a": 14.173, "b": 3.103, "c": 4.98}, "sites": [["Zr", "2e", 0.25, 0, 0.2248], ["Zr", "4i", 0.0754, 0, 0.7782], ["Ir", "4j", 0.0913, 0.5, 0.313], ["Zn", "2f", 0.25, 0.5, 0.7089]]}}, "notes_on_the_results": {"notes": ["In a separate calculation of its elastic constants at 0 K, a strain lowered the structure's energy, so it came out mechanically unstable. These values are for it undistorted.", "No lower state came from starting with parallel or opposed spins."]}, "run_times": {"relaxation_and_ground_state": ["The learned potential PET-MAD, first guess at the structure, which DFT may not use (12 atoms): 13 s on 4 vCPUs (AMD EPYC).", "r²SCAN single point, 10 runs: from 6 s (12 atoms, 160 k-points, light settings) to 2.1 min (24 atoms, 72 k-points, spin-polarised, light settings) on 4 vCPUs, summing to 6.5 min.", "r²SCAN single point, 2 runs (12 atoms): 10 s (144 k-points, spin-polarised, light settings) and 12 s (432 k-points) on 16 vCPUs (AMD EPYC).", "r²SCAN relaxation (12 atoms, 180 k-points, 8 steps): 37 s on 4 vCPUs (Intel Xeon 6975P-C).", "r²SCAN relaxation (12 atoms, 432 k-points, 5 steps): 14 s on 16 vCPUs (AMD EPYC).", "r²SCAN single point with band energies (12 atoms, 216 k-points, bands at 204 k-points): 84 s on 4 vCPUs (Intel Xeon Platinum 8124M).", "r²SCAN single point with density of states (12 atoms, 120 k-points, 960-point k-mesh for the density of states): 83 s on 4 vCPUs (Intel Xeon Platinum 8124M).", "r²SCAN+SOC single point with density of states (12 atoms, 120 k-points, 960-point k-mesh for the density of states): 52 s on 16 vCPUs (Intel Xeon).", "Together these used 64 vCPU-minutes."]}}